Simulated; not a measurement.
{"formula": "BaCaMgBr6", "space_group": "P-31c", "property": "refractive index and optical absorption", "method": {"name": "r²SCAN+rVV10 by independent particles, moved to HSE06's gap, without excitons, local fields, phonons or spin–orbit coupling", "program": "dft", "known_error": "In our tests on 54 crystals with direct gaps over 1.2 eV, it missed the refractive index measured below the gap by 3% on average, while Abbe numbers were about a quarter too high, and absorption near the edge was often only half the measured."}, "notes": ["The onsets rest on HSE06's gap, which is too narrow in such halides, and leave out excitons, which lower a real edge and so take back part of that error. In our tests on five, that gap lay from 1.5 eV under the measured edge of absorption to 0.3 above it.", "The remaining notes are on the crystal's structure and ground state.", "The gap of a halide in r²SCAN+rVV10 is typically 25 to 35% too narrow, by our tests."], "caution": "Some of these results are doubtful; see the notes after them.", "values": {"refractive_index_at_long_wavelengths": 1.77, "electronic_permittivity": 3.12, "refractive_index_at_589_nm": 1.8, "refractive_index_at_589_nm_by_polarisation": {"across c": 1.8, "along c": 1.79}, "birefringence_at_long_wavelengths": 0.012, "birefringence_at_589_nm": 0.013, "abbe_number": 34, "onset_of_direct_absorption_at_1_per_μm_eV": 5.84, "onset_above_band_gap_eV": 0.12, "onset_of_direct_absorption_at_10_per_μm_eV": 6.27, "direct_absorption_at_589_nm_per_μm": 0, "efficiency_of_an_ideal_solar_cell_0.5_μm_thick_by_direct_absorption_percent": 0.0}, "structure": {"cell": {"a": 7.192, "c": 13.591}, "sites": [["Ba", "2b", 0, 0, 0], ["Ca", "2c", "1/3", "2/3", 0.25], ["Mg", "2d", "2/3", "1/3", 0.25], ["Br", "12i", 0.0204, 0.3768, 0.6344]], "relaxed_in": "r²SCAN+rVV10", "starting_structure": "a calculated one from the Alexandria database"}, "ground_state": {"method": "r²SCAN+rVV10", "program": "dft", "energy_above_hull_meV_per_atom": 52, "magnetic_order": "none"}, "notes_on_the_results": {"notes": ["Every transition is moved up by 0.56 eV, which makes the least direct gap 5.74 eV, as in HSE06. The band gap in HSE06 is 5.72 eV, and without phonons nothing is absorbed between the two.", "The transition across r²SCAN+rVV10's least direct gap, at Γ, is allowed: its Kane energy 2|p|²/m is 2.32 eV, as a mean over polarisations (0.00 across c and 7.0 along c). Another strong transition lies only 0.12 eV higher, and isn't counted.", "Some polarisation reaches 1 per μm at 5.76 eV, and at 5.87 eV all of them do, a spread of 0.11 eV. By axis, it is first reached at 5.87 eV across c and 5.76 eV along c.", "Up to 13 eV, the mean ε₂, smoothed by 0.1 eV, has peaks of 5.2 at 8.1 eV and 3.5 at 10.2 eV.", "Spin–orbit coupling, which is left out, narrows the band gap by 0.09 eV, and may move the onsets by as much."]}, "run_times": {"this_property": ["HSE06 single point with band energies (18 atoms, 12 k-points, bands at 3 k-points): 25 s on 16 vCPUs (Intel Xeon).", "r²SCAN+rVV10 single point with independent-particle optics (18 atoms, 32 k-points, 197 bands, k·p interpolation between the k-points): 91 s on 4 vCPUs (Intel Xeon).", "r²SCAN+rVV10 single point with independent-particle optics (18 atoms, 32 k-points, 1 k-point for the optics, 76 empty bands): 32 s on 4 vCPUs (Intel Xeon).", "Together these used 15 vCPU-minutes."]}}